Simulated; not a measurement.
{"material": "V(110) on BaO-ended BaZrO₃(001) (cubic perovskite structure)", "family": "metal films on oxides and halides", "design": {"metal": "V(110)", "substrate": "BaZrO3(001):BaO"}, "interface": "V(110) on BaO-ended BaZrO₃(001) (cubic perovskite structure)", "metal_structure": "bcc", "model": "A clean film on a clean face, at 0 K. It is strained to a common cell with at least six of its atoms to a layer, and never to a smaller one or a multiple of that, even where the two lattices match, so it usually meets the face at many different sites. The work of adhesion is the work to part them, or twice the metal's surface energy if that is less. The contact angle follows from it by the Young–Dupré equation.", "method": "r²SCAN+rVV10 with PAW at 450 eV, in the DFT code. The learned potential PET-MAD searched for the face's reconstruction and the film's placing, and DFT relaxed the lowest that it found, with the ceramic's lower half held and the film's outer layers rigid. There is no dipole correction. Each material's crystal and surface energy, and an insulator's band edges, were calculated once beforehand, and aren't among this design's timed runs.", "check_against_measurements": {"summary": "The work of adhesion was compared with published wetting, mostly read at second hand (Harding 1970, Ogino 1973, Li 1992, Gladkikh 2015, and others). Nearly all is of liquid drops, whose works were divided by 0.78, the median ratio of the liquids' measured tensions to the calculated surface energies. On 46 pairs, changes were 0.73 J/m² off, against 0.84 for predicting none, but changes of substrate alone were no better than predicting none, and Fe, Co and Ni on silica came out about 1 J/m² too low. So the least change is supported only for a change of metal. A single contact angle, fitted to all pairs, does better, at 0.60. Pairs that reacted in the laboratory were left out, though some are allowed here, such as Ti on MgO. The angle was not scored, and the height and the barrier are unchecked. Three pairs that were found later, on Y₂O₃ and BaTiO₃, were missed by 0.4 to 0.6 J/m², and leave those figures nearly as they are. Only 16 of the listed crystals were compared, so the rest are unchecked, as are films of Sb, Bi and compounds.", "properties": {"work of adhesion": {"bar": "missed, with an error in a change of 0.73 J/m² where at most 0.45 was allowed, and 73% of signs right where 80% were needed", "least_change_taken_as_resolved": "0.8 J/m²"}}, "failed": {"a work of adhesion's change between two substrates": "an error in a change of 0.68 J/m², against a bar of 0.45 and 0.60 for predicting no change"}}, "warnings": ["A barrier below about 1 eV may be no barrier at all, since r²SCAN's Fermi level stops near its own conduction edge, which lies up to 0.8 eV below HSE06's."], "work_of_adhesion_J_per_m2": 1.31, "work_to_part_J_per_m2": 1.31, "work_to_part_before_sides_relax_J_per_m2": 2.39, "work_to_part_by_PET_MAD_J_per_m2": 1.06, "given_back_as_sides_relax_J_per_m2": {"film": 0.91, "ceramic": 0.17}, "contact_angle_degrees": 124, "metal_surface_energy_J_per_m2": 2.92, "ceramic_surface_energy_mean_of_both_faces_J_per_m2": 1.36, "first_layer_above_highest_ceramic_atom_angstrom": 2.42, "first_layer_to_nearest_ceramic_atom": {"V–Ba": {"least_angstrom": 2.9, "mean_angstrom": 3.33, "film_atoms": 14, "film_atoms_near_the_least": 5, "near_means_within_angstrom": 0.35}, "V–O": {"least_angstrom": 1.94, "mean_angstrom": 3.02, "film_atoms": 14, "film_atoms_near_the_least": 5, "near_means_within_angstrom": 0.35}, "V–Zr": {"least_angstrom": 4.08, "mean_angstrom": 4.91, "film_atoms": 14, "film_atoms_near_the_least": 5, "near_means_within_angstrom": 0.35}}, "in_the_top_angstrom_of_a_cell_of_the_bare_face": "1 O and 1 Ba", "area_angstrom2": 87.9, "film_principal_strains": [0.0065, -0.0036], "angle_as_laid_between_film_shortest_in_plane_bond_and_face_shortest_repeat_degrees": 35.5, "k_mesh": [6, 1, 1], "electron_barrier_with_HSE06_edges_eV": 0.52, "ceramic_HSE06_gap_on_its_mesh_eV": 4.71, "barrier_range_over_the_middle_atoms_eV": 0.94, "barrier_definition": "The bulk's HSE06 conduction edge, lined up on the electrostatic potential at the slab's middle atoms, less the slab's r²SCAN+rVV10 Fermi level. The range is the span of those atoms' line-ups. That span is between single sites of a thin, relaxed slab, and isn't the mean's error. In 173 test designs the innermost atoms alone moved the mean by at most about 0.25 eV.", "bulk_HSE06_and_r2SCAN_edges_seconds_on_16_CPUs": 10, "structure_relaxed_by_PET_MAD": {"cell_angstrom": [[4.193, 0.0, 0.0], [0.0, 20.966, 0.0], [0.0, 0.0, 26.106]], "elements": ["Ba", "Ba", "Ba", "Ba", "Ba", "O", "O", "O", "O", "O", "Zr", "Zr", "Zr", "Zr", "Zr", "O", "O", "O", "O", "O", "O", "O", "O", "O", "O", "Ba", "Ba", "Ba", "Ba", "Ba", "O", "O", "O", "O", "O", "Zr", "Zr", "Zr", "Zr", "Zr", "O", "O", "O", "O", "O", "O", "O", "O", "O", "O", "V", "V", "V", "V", "V", "V", "V", "V", "V", "V", "V", "V", "V", "V", "V", "V", "V", "V", "V", "V", "V", "V", "V", "V", "V", "V", "V", "V", "V", "V", "V", "V", "V", "V", "V", "V", "V", "V", "V", "V", "V", "V", "V", "V", "V", "V", "V", "V", "V", "V", "V", "V", "V", "V", "V", "V"], "positions_angstrom": [[4.194, 0.078, 11.457], [4.194, 4.112, 11.456], [4.194, 8.378, 11.536], [4.194, 12.577, 11.47], [4.194, 16.79, 11.537], [2.1, 19.214, 11.781], [2.098, 2.097, 11.774], [2.1, 5.939, 11.782], [2.1, 10.66, 11.772], [2.099, 14.49, 11.774], [2.096, 18.908, 9.619], [2.096, 2.097, 9.572], [2.096, 6.254, 9.618], [2.096, 10.49, 9.614], [2.096, 14.672, 9.616], [0.001, 18.874, 9.638], [0.0, 2.094, 9.583], [0.001, 6.283, 9.64], [0.001, 10.452, 9.615], [0.001, 14.703, 9.618], [2.098, 0.018, 9.529], [2.098, 4.175, 9.528], [2.098, 8.366, 9.723], [2.098, 12.579, 9.536], [2.098, 16.792, 9.726], [0.0, 0.0, 7.491], [0.0, 4.193, 7.491], [0.0, 8.387, 7.491], [0.0, 12.58, 7.491], [0.0, 16.773, 7.491], [2.097, 18.87, 7.491], [2.097, 2.097, 7.491], [2.097, 6.29, 7.491], [2.097, 10.483, 7.491], [2.097, 14.676, 7.491], [2.097, 18.87, 5.516], [2.097, 2.097, 5.516], [2.097, 6.29, 5.516], [2.097, 10.483, 5.516], [2.097, 14.677, 5.516], [4.193, 18.87, 5.502], [4.193, 2.097, 5.502], [4.193, 6.29, 5.502], [4.193, 10.483, 5.502], [4.193, 14.676, 5.502], [2.096, -0.0, 5.5], [2.096, 4.193, 5.5], [2.096, 8.386, 5.5], [2.096, 12.58, 5.5], [2.096, 16.773, 5.5], [6.295, 16.984, 14.515], [4.198, 18.487, 14.448], [6.29, 19.535, 13.681], [4.19, 21.493, 14.408], [6.291, 23.058, 13.713], [4.196, 24.612, 14.41], [6.292, 26.58, 13.678], [4.2, 27.621, 14.444], [6.296, 29.119, 14.515], [4.199, 30.614, 14.458], [6.292, 31.801, 13.688], [4.19, 33.535, 14.39], [6.292, 35.277, 13.686], [4.198, 15.49, 14.454], [2.098, 15.512, 16.401], [4.195, 17.041, 16.469], [2.099, 18.559, 16.391], [4.194, 20.041, 16.303], [2.096, 21.55, 16.205], [4.192, 23.055, 16.235], [2.098, 24.55, 16.2], [4.195, 26.06, 16.301], [2.1, 27.544, 16.39], [4.196, 29.061, 16.469], [2.1, 30.592, 16.402], [4.195, 32.063, 16.314], [2.096, 33.533, 16.218], [4.192, 35.007, 16.31], [6.288, 17.058, 18.501], [4.191, 18.556, 18.501], [6.288, 20.053, 18.501], [4.191, 21.551, 18.501], [6.288, 23.048, 18.501], [4.191, 24.546, 18.501], [6.288, 26.044, 18.501], [4.191, 27.541, 18.501], [6.288, 29.039, 18.501], [4.191, 30.536, 18.501], [6.288, 32.034, 18.501], [4.191, 33.532, 18.501], [6.288, 35.029, 18.501], [4.191, 15.56, 18.501], [2.095, 15.56, 20.606], [4.191, 17.058, 20.606], [2.095, 18.556, 20.606], [4.191, 20.053, 20.606], [2.095, 21.551, 20.606], [4.191, 23.048, 20.606], [2.095, 24.546, 20.606], [4.191, 26.044, 20.606], [2.095, 27.541, 20.606], [4.191, 29.039, 20.606], [2.095, 30.536, 20.606], [4.191, 32.034, 20.606], [2.095, 33.532, 20.606], [4.191, 35.029, 20.606]]}, "structure_relaxed_by_DFT": {"cell_angstrom": [[4.193, 0.0, 0.0], [0.0, 20.966, 0.0], [0.0, 0.0, 26.106]], "elements": ["Ba", "Ba", "Ba", "Ba", "Ba", "O", "O", "O", "O", "O", "Zr", "Zr", "Zr", "Zr", "Zr", "O", "O", "O", "O", "O", "O", "O", "O", "O", "O", "Ba", "Ba", "Ba", "Ba", "Ba", "O", "O", "O", "O", "O", "Zr", "Zr", "Zr", "Zr", "Zr", "O", "O", "O", "O", "O", "O", "O", "O", "O", "O", "V", "V", "V", "V", "V", "V", "V", "V", "V", "V", "V", "V", "V", "V", "V", "V", "V", "V", "V", "V", "V", "V", "V", "V", "V", "V", "V", "V", "V", "V", "V", "V", "V", "V", "V", "V", "V", "V", "V", "V", "V", "V", "V", "V", "V", "V", "V", "V", "V", "V", "V", "V", "V", "V", "V", "V"], "positions_angstrom": [[4.193, 0.103, 11.497], [4.193, 4.075, 11.495], [4.193, 8.363, 11.515], [4.193, 12.572, 11.502], [4.193, 16.789, 11.514], [2.096, 19.21, 11.755], [2.096, 2.088, 11.749], [2.096, 5.931, 11.757], [2.096, 10.66, 11.753], [2.096, 14.48, 11.754], [2.097, 18.913, 9.634], [2.097, 2.092, 9.581], [2.096, 6.238, 9.636], [2.097, 10.489, 9.624], [2.097, 14.662, 9.625], [-0.0, 18.878, 9.625], [-0.0, 2.091, 9.565], [-0.0, 6.272, 9.628], [-0.0, 10.456, 9.601], [-0.0, 14.694, 9.602], [2.097, 0.017, 9.503], [2.096, 4.168, 9.504], [2.096, 8.363, 9.7], [2.096, 12.576, 9.518], [2.096, 16.788, 9.7], [0.0, 0.0, 7.491], [0.0, 4.193, 7.491], [0.0, 8.387, 7.491], [0.0, 12.58, 7.491], [0.0, 16.773, 7.491], [2.097, 18.87, 7.491], [2.097, 2.097, 7.491], [2.097, 6.29, 7.491], [2.097, 10.483, 7.491], [2.097, 14.676, 7.491], [2.097, 18.87, 5.516], [2.097, 2.097, 5.516], [2.097, 6.29, 5.516], [2.097, 10.483, 5.516], [2.097, 14.677, 5.516], [4.193, 18.87, 5.502], [4.193, 2.097, 5.502], [4.193, 6.29, 5.502], [4.193, 10.483, 5.502], [4.193, 14.676, 5.502], [2.096, -0.0, 5.5], [2.096, 4.193, 5.5], [2.096, 8.386, 5.5], [2.096, 12.58, 5.5], [2.096, 16.773, 5.5], [6.289, 16.994, 14.462], [4.193, 18.443, 14.457], [6.289, 19.543, 13.674], [4.192, 21.446, 14.403], [6.29, 23.047, 13.727], [4.193, 24.645, 14.404], [6.289, 26.55, 13.674], [4.192, 27.647, 14.458], [6.289, 29.092, 14.462], [4.192, 30.549, 14.459], [6.289, 31.78, 13.692], [4.193, 33.527, 14.404], [6.29, 35.28, 13.69], [4.193, 15.537, 14.458], [2.096, 15.498, 16.338], [4.193, 17.029, 16.41], [2.096, 18.564, 16.337], [4.192, 20.04, 16.306], [2.096, 21.549, 16.133], [4.192, 23.039, 16.222], [2.096, 24.531, 16.129], [4.192, 26.036, 16.306], [2.096, 27.509, 16.336], [4.192, 29.044, 16.411], [2.096, 30.575, 16.339], [4.192, 32.053, 16.296], [2.096, 33.521, 16.142], [4.192, 34.99, 16.294], [6.289, 17.043, 18.381], [4.192, 18.54, 18.381], [6.289, 20.038, 18.381], [4.192, 21.536, 18.381], [6.289, 23.033, 18.381], [4.192, 24.531, 18.381], [6.289, 26.028, 18.381], [4.192, 27.526, 18.381], [6.289, 29.024, 18.381], [4.192, 30.521, 18.381], [6.289, 32.019, 18.381], [4.192, 33.516, 18.381], [6.289, 35.014, 18.381], [4.192, 15.545, 18.381], [2.096, 15.545, 20.485], [4.192, 17.043, 20.485], [2.096, 18.54, 20.485], [4.192, 20.038, 20.485], [2.096, 21.536, 20.485], [4.192, 23.033, 20.485], [2.096, 24.531, 20.485], [4.192, 26.028, 20.485], [2.096, 27.526, 20.485], [4.192, 29.024, 20.485], [2.096, 30.521, 20.485], [4.192, 32.019, 20.485], [2.096, 33.516, 20.485], [4.192, 35.014, 20.485]]}, "run_times": ["search of a film's placings with PET-MAD (106 atoms): 100 s on 16 vCPUs (AMD EPYC).", "r²SCAN+rVV10 relaxation of a slab, 5 runs (50 to 106 atoms): 37 to 358 s each on 16 vCPUs (AMD EPYC, Intel Xeon).", "r²SCAN+rVV10 levels of a slab (106 atoms): 42 s on 16 vCPUs (AMD EPYC)."]}